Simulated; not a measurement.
{"formula": "MgZnS2", "space_group": "P-4m2", "property": "point defect", "of": {"defect": "Mn on Mg's site"}, "method": {"name": "HSE06 supercell at one k-point, with the atoms held where r²SCAN left them after a search in PBEsol, and corrected for its size", "program": "VASP 6.6.1, with our DFT code for the band gap and the permittivities, and pydefect 0.10.1 for the correction", "known_error": "Twelve levels of V to Ni in five semiconductors, none an oxide or halide, lay 0.2 eV too near the valence band on average and up to 0.75."}, "notes": ["Charges from +3 to −3 were calculated, in a supercell of 48 atoms whose images lie 10.3 Å apart. There, at one mean-value k-point, away from Γ, VASP relaxed 33 defect structures with PBEsol, and then, with r²SCAN, the best at each charge that the defect held. A relaxation stops, often at its first step in the second functional, once it is predicted to gain under 4 meV more in the first or 8 meV in the second, and that gain is counted. One that runs out of steps may have up to 50 meV left. The size correction (after Kumagai and Oba) uses a static permittivity of 7.2 to 7.5 by axis.", "VASP then ran HSE06 on four of the defect's structures and on the perfect cell, with the atoms held. Those are the states that were stable in r²SCAN or might become so, with any other spin that lay lowest in PBEsol but that neither of the two could hold, and the hybrid hasn't tested any other charge. The valence-band top is the perfect cell's highest level, moved by r²SCAN's step from its k-point to the true top, and the gap of 3.8 eV is HSE06's by our DFT code.", "Where Mn has a partly filled d or f shell, its levels are less sure, since its structures and spins come from semilocal functionals, and a hybrid too can misplace such a shell.", "Only the nearest neighbours are listed, so longer bonds may be left out.", "The remaining notes are on the crystal's structure and ground state.", "The gap in r²SCAN is typically 20 to 30% too narrow, by our tests."], "caution": "Some of these results are doubtful; see the notes after them.", "values": {"host_band_gap_eV": 3.81, "stable_charges": [1, 0], "transition_levels": [{"charges": "+1/0", "above_valence_band_eV": 0.13, "below_conduction_band_eV": 3.68}]}, "structure": {"cell": {"a": 3.901, "c": 5.545}, "sites": [["Mg", "1a", 0, 0, 0], ["Zn", "1c", 0.5, 0.5, 0.5], ["S", "2g", 0, 0.5, 0.2626]], "relaxed_in": "r²SCAN", "starting_structure": "a calculated one from the Materials Project"}, "ground_state": {"method": "r²SCAN", "program": "our DFT code", "energy_above_hull_meV_per_atom": 31, "magnetic_order": "none"}, "notes_on_the_results": {"notes": ["As the Fermi level rises through the gap, the defect's charge goes from +1 to 0. (+1/0) lies 0.13 eV above the valence-band top and 3.68 eV below the conduction-band bottom. No negative state was found to be stable in the gap.", "Counting from the valence-band top, the study from r²SCAN's energies, in the same gap, has (+1/0) at 0.55 eV.", "At a charge of +1, with four unpaired electrons and 92% of the atoms' spin on one Mn, it has 4 S at 2.35 Å, where Mg had 4 S at 2.43 Å. At a charge of 0, with five unpaired electrons and 98% of the atoms' spin on one Mn, it has 4 S at 2.43 Å, where Mg had 4 S at 2.43 Å.", "In HSE06 some of the charge is in a band at a charge of −3, so that state is left out.", "HSE06 often makes so wide a gap too narrow, by a few tenths of an eV or, in the widest, by over 2 eV, so levels may lie further from one edge or both than is given, and one just inside the true gap may be missed."]}, "run_times": {"this_property": ["Our DFT code, r²SCAN single point (4 atoms, 96 k-points): 4 s on 4 vCPUs (AMD EPYC).", "Our DFT code, HSE06 single point (4 atoms, 64 k-points): 4 s on 16 vCPUs (AMD EPYC).", "Our DFT code, r²SCAN single point with band energies (4 atoms, 216 k-points, bands at 4 k-points): 5 s on 4 vCPUs (Intel Xeon 6975P-C).", "Our DFT code, r²SCAN DFPT Γ-point phonons, permittivity and Born charges with their ground state (4 atoms, 96 k-points, further k-points of its own for the field's response): 24 s on 4 vCPUs (Intel Xeon 6975P-C).", "pydefect, finite-size charge corrections, 40 runs: 2 to 3 s each on 4 vCPUs, summing to 82 s.", "Its runs, timed or not, include those on the perfect crystal, and the semilocal search for the defect's structures."]}}